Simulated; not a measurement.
{"formula": "Cu14ZnGe", "space_group": "Amm2", "property": "relaxed structure and formation energy", "method": {"name": "r²SCAN", "program": "dft", "known_error": "On alloys and other crystals with few anions or none in our tests, it missed measured formation enthalpies by 0.05 eV per atom and volumes by 1.5% on average. Its competing phases and elements may have used any of our builds. Put on one zero, their energies agreed within 0.13 meV per atom in nine of ten, but about one magnetic run in fifty ended in another state."}, "notes": ["A learned potential took the relaxation's first steps, and DFT finished it. No distortion of lower symmetry was looked for, except any that an order of spins or orbitals brings, so the crystal may be unstable against one.", "The hull is built from a list of measured and predicted phases of these elements, in the same method. Most of those were relaxed by a learned potential and then loosely by DFT, which in a few left the potential's cell as it was.", "In our tests the cohesive energies of 22 transition metals missed by 0.4 eV per atom on average, and a compound carries its elements' errors in proportion.", "The states at the Fermi level are averaged over about 0.1 eV.", "A label such as Cu1 counts that element's sites, in the structure's order.", "The formation energy is relative to fcc Cu, hcp Zn and diamond Ge.", "Our list of phases has no other structure of this formula, so none was compared."], "structure": {"cell": {"a": 8.334, "b": 5.176, "c": 8.757}, "sites": [["Cu", "2a", 0, 0, 0.0005], ["Cu", "2a", 0, 0, 0.5], ["Cu", "4c", 0.2453, 0, 0.67], ["Cu", "4c", 0.2469, 0, 0.1695], ["Cu", "4d", 0, 0.2496, 0.2504], ["Cu", "4e", 0.5, 0.2493, 0.5918], ["Cu", "8f", 0.2461, 0.249, 0.921], ["Zn", "2b", 0.5, 0, 0.8416], ["Ge", "2b", 0.5, 0, 0.3423]], "relaxed_in": "r²SCAN", "before_relaxation": {"source": "a calculated one from the Alexandria database", "space_group": "Amm2", "cell": {"a": 8.411, "b": 5.407, "c": 8.666}, "sites": [["Cu", "2a", 0, 0, 0], ["Cu", "2a", 0, 0, 0.499], ["Cu", "4c", 0.2455, 0, 0.678], ["Cu", "4c", 0.2468, 0, 0.1776], ["Cu", "4d", 0, 0.2496, 0.2494], ["Cu", "4e", 0.5, 0.2491, 0.6102], ["Cu", "8f", 0.2458, 0.2484, 0.9287], ["Zn", "2b", 0.5, 0, 0.8608], ["Ge", "2b", 0.5, 0, 0.362]]}}, "values": {"formation_energy_eV_per_atom": 0.006, "energy_above_hull_meV_per_atom": 25, "cohesive_energy_eV_per_atom": 3.74, "band_gap_eV": 0.0, "states_at_fermi_level_per_eV_per_atom": 0.32, "unenhanced_sommerfeld_coefficient_mJ_per_K2_per_mol_of_atoms": 0.75, "density_g_per_cm3": 9.04, "volume_Å3_per_atom": 11.8, "magnetic_order": "none", "dimensions_of_bonding": 3, "is_polar": true, "nearest_neighbours_Å": {"Cu–Cu": 2.52, "Cu–Ge": 2.54, "Cu–Zn": 2.54}, "neighbours": {"Cu1, Cu2 and Cu5": "12 Cu at 2.52 to 2.59 Å [anticuboctahedron]", "Cu3": "11 Cu at 2.52 to 2.59 Å and 1 Zn at 2.60 Å [cuboctahedron]", "Cu4": "11 Cu at 2.53 to 2.59 Å and 1 Ge at 2.60 Å [cuboctahedron]", "Cu6": "2 Ge at 2.54 and 2.55 Å, 2 Zn at 2.54 and 2.55 Å and 8 Cu at 2.57 to 2.60 Å [anticuboctahedron]", "Cu7": "10 Cu at 2.52 to 2.60 Å, 1 Zn at 2.57 Å and 1 Ge at 2.58 Å [cuboctahedron]", "Zn": "10 Cu at 2.54 to 2.60 Å and 2 Ge at 2.59 Å [anticuboctahedron]", "Ge": "10 Cu at 2.54 to 2.60 Å and 2 Zn at 2.59 Å [anticuboctahedron]"}, "lowest_mixture_of_other_formulas": [{"formula": "Cu", "share_of_atoms": 0.688}, {"formula": "Cu3Zn", "space_group": "Pm-3m", "share_of_atoms": 0.25, "formation_energy_eV_per_atom": -0.076, "structure_is_by_analogy": true}, {"formula": "Ge", "share_of_atoms": 0.062}], "energy_above_that_mixture_meV_per_atom": 25}, "notes_on_the_results": {"notes": ["The relaxed crystal is itself among the listed phases, one from Alexandria.", "No lower state came from starting with parallel spins."]}, "run_times": {"relaxation_and_ground_state": ["The learned potential PET-MAD, first guess at the structure, which DFT may not use (16 atoms): 10 s on 4 vCPUs (AMD EPYC).", "r²SCAN single point, 2 runs (16 atoms): 38 s (48 k-points, spin-polarised) and 45 s (180 k-points, light settings) on 4 vCPUs (Intel Xeon).", "r²SCAN single point, 3 runs (16 atoms): from 10 s (180 k-points, spin-polarised, light settings) to 43 s (1,152 k-points) on 16 vCPUs, summing to 78 s.", "r²SCAN relaxation, 2 runs (16 atoms): 27 s (180 k-points, 7 steps) and 78 s (1,152 k-points, 5 steps) on 16 vCPUs (Intel Xeon).", "r²SCAN single point with band energies (16 atoms, 256 k-points, bands at 222 k-points): 20 s on 16 vCPUs (AMD EPYC).", "Together these used 60 vCPU-minutes."]}}